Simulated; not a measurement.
{"formula": "RhIn3", "space_group": "P4_2/mnm", "property": "vacancy", "of": {"defect": "In vacancy", "site": ["In", "4c", 0, 0.5, 0], "charge": 0}, "method": {"name": "r²SCAN supercell, relaxed in a fixed cell", "program": "dft", "known_error": "In 25 pure metals the vacancy's energy was 0.3 eV from the measured one on average and up to 1.1 eV off; no alloy or metallic compound was checked, and of magnetic compounds only two oxides, whose O vacancies were 0.3 and 0.9 eV too high."}, "notes": ["It is in a supercell of 48 atoms that repeats every 9.9 Å.", "In the compound the chemical potential of In is at most its element's, and wherever it is lower, the vacancy costs less by as much.", "An element's sites are numbered in the order in which the structure lists them."], "caution": "The crystal's structure or ground state is in some doubt; see the notes after the results.", "values": {"formation_energy_with_its_atom_put_in_its_element_eV": 0.76, "the_same_with_no_atom_moved_eV": 1.54, "element_as": "tetragonal In (space group I4/mmm)", "change_of_net_moment_muB": 0.0}, "structure": {"cell": {"a": 7.027, "c": 7.19}, "sites": [["Rh", "4f", 0.1562, 0.1562, 0], ["In", "4c", 0, 0.5, 0], ["In", "8j", 0.3484, 0.3484, 0.258]], "relaxed_in": "r²SCAN", "starting_structure": "a calculated one from the Materials Project"}, "ground_state": {"method": "r²SCAN", "program": "dft", "energy_above_hull_meV_per_atom": 0, "magnetic_order": "none"}, "notes_on_the_results": {"notes": ["Of the sites that DFT relaxed, the cheapest is In1.", "Relaxing moves the nearest atoms: 2 Rh by 0.15 Å outwards on average.", "A learned potential (PET-OMat) gave DFT its first guesses, and found no other low minimum by pushing the atoms around this vacancy. Also relaxed: In2 from its first guess, 0.29 eV higher (its largest move is In's 0.35 Å); In2 from a pushed guess, 0.75 eV higher (its largest move is Rh's 2.32 Å and its tightest new contact is In–Rh at 2.67 Å).", "The remaining notes are on the crystal's structure and ground state.", "Learned potentials relaxed some other structures of this formula and put them higher, and DFT didn't calculate them, so one may still be lower."]}, "run_times": {"this_property": ["The learned potential PET-OMat, relaxations of a supercell with a vacancy (47 atoms, 2 defect positions): 33 s on 16 vCPUs (Intel Xeon).", "r²SCAN relaxation in a fixed cell, 5 runs (18 k-points): from 3.8 min (47 atoms, 6 steps) to 6.3 min (47 atoms, 7 steps) on 16 vCPUs, summing to 24 min.", "r²SCAN single point, 12 runs: from 37 s (16 atoms, 432 k-points) to 8.4 min (47 atoms, 144 k-points) on 16 vCPUs, summing to 41 min.", "r²SCAN single point (16 atoms, 54 k-points): 15 s on 4 vCPUs (AMD EPYC).", "Together these used 18 vCPU-hours.", "Its runs, timed or not, include those on the perfect crystal, but not any shared ones behind its element's energy."]}}